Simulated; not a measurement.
{"formula": "C16H28Co2N2O22P4", "space_group": "P-1", "property": "orbital make-up of the electronic states", "method": {"name": "r²SCAN+rVV10, with Löwdin's projections of the states", "program": "our DFT code", "known_error": "In our tests on 61 crystals, our DFT code and VASP agreed within 0.05 eV on a centre and 1 point on a share nine times in ten, but another choice of orbitals often changes a share by 10 to 60% of itself, and typically moves a centre by 0.1 eV, or by 0.3 for an early metal's d and 0.7 for a metal's p."}, "notes": ["Our DFT code projects the states on free atoms' orbitals, made orthogonal by Löwdin's method, and our own script averages over energy, so counts and shares are approximate.", "A shell's centre is the mean energy of the middle 80% of its filled states, over all its element's atoms, and its marks are the means around their 10% and 90% points. Its count includes its share of the bonds, so a formally empty shell has one too.", "Energies are from the valence-band top, and states are counted down to −12 eV. A shell may have gaps between its marks, so its centre is a mean and needn't be a level. Weight in a distant band can pull a mark far out, and the centre too.", "The shares of the highest filled and the lowest empty state are means over any states that are degenerate with them. Those within 0.3 eV can differ, since a flatter band nearby can outweigh that state.", "The rest of the states lies in shells that aren't named, such as most elements' outer s, or in no orbital, as between the atoms. Most metals' empty p shells aren't projected on, so their neighbours' counts and shares take in part of that weight.", "The remaining notes are on the crystal's structure and ground state.", "Without a U, the gap in r²SCAN+rVV10 of a compound with moments on an open d shell can be several times too narrow.", "r²SCAN+rVV10 can choose the wrong magnetic order, or give one to a crystal that really has none."], "caution": "Some of these results are doubtful; see the notes after them.", "values": {"filled_shells": {"N 2p": {"electrons_per_atom": 3.0, "centre_eV": -7.71, "lower_mark_eV": -11.0, "upper_mark_eV": -3.8}, "H 1s": {"electrons_per_atom": 0.5, "centre_eV": -7.93, "lower_mark_eV": -11.0, "upper_mark_eV": -5.0}, "Co 3d": {"electrons_per_atom": 7.2, "centre_eV": -1.79, "lower_mark_eV": -5.1, "upper_mark_eV": 0.0}, "C 2p": {"electrons_per_atom": 2.5, "centre_eV": -6.47, "lower_mark_eV": -10.0, "upper_mark_eV": -3.1}, "P 3p": {"electrons_per_atom": 1.3, "centre_eV": -7.06, "lower_mark_eV": -10.1, "upper_mark_eV": -3.8}, "O 2p": {"electrons_per_atom": 4.9, "centre_eV": -5.09, "lower_mark_eV": -9.2, "upper_mark_eV": -2.7}}, "shares_within_0.3_eV_of_the_valence_band_top_percent": {"Co 3d": 91, "O 2p": 7, "C 2p": 1, "the rest": 1}, "shares_within_0.3_eV_of_the_conduction_band_bottom_percent": {"C 2p": 70, "N 2p": 22, "H 1s": 2, "O 2p": 1, "the rest": 4}, "shares_of_the_highest_filled_state_percent": {"Co 3d": 91, "O 2p": 7, "the rest": 1}, "shares_of_the_lowest_empty_state_percent": {"C 2p": 69, "N 2p": 23, "H 1s": 3, "O 2p": 1, "the rest": 5}}, "structure": {"cell": {"a": 7.074, "b": 9.157, "c": 11.841, "alpha": 92.11, "beta": 109.42, "gamma": 109.62}, "sites": [["N", "2i", 0.0305, 0.3935, 0.1381], ["H", "2i", 0.0095, 0.987, 0.1573], ["H", "2i", -0.0112, 0.5178, 0.3913], ["H", "2i", 0.0172, 0.4473, 0.2119], ["H", "2i", 0.2044, 0.6446, 0.6796], ["H", "2i", 0.2708, 0.1157, 0.9175], ["H", "2i", 0.2421, 0.9307, 0.0698], ["H", "2i", 0.2718, 0.7747, 0.9006], ["H", "2i", 0.281, 0.0348, 0.4579], ["H", "2i", 0.3008, 0.3997, 0.7205], ["H", "2i", 0.3376, 0.5549, 0.1781], ["H", "2i", 0.4023, 0.4052, 0.0227], ["H", "2i", 0.4691, 0.881, 0.7404], ["H", "2i", 0.4095, 0.8193, 0.2496], ["H", "2i", 0.4419, 0.2456, 0.2823], ["Co", "2i", 0.1015, 0.2733, 0.4563], ["C", "2i", 0.0824, 0.2267, 0.9615], ["C", "2i", 0.1171, 0.1298, 0.8713], ["C", "2i", 0.11, 0.8241, 0.0169], ["C", "2i", 0.1306, 0.1983, 0.756], ["C", "2i", 0.1316, 0.7398, 0.9263], ["C", "2i", 0.2172, 0.4475, 0.1199], ["C", "2i", 0.2477, 0.3648, 0.0327], ["C", "2i", 0.5012, 0.5344, 0.5604], ["P", "2i", 0.1336, 0.8016, 0.3446], ["P", "2i", 0.2297, 0.075, 0.6807], ["O", "2i", 0.047, 0.5866, 0.6528], ["O", "2i", 0.0944, 0.7228, 0.4496], ["O", "2i", 0.0963, 0.9061, 0.6765], ["O", "2i", 0.2186, 0.7205, 0.2713], ["O", "2i", 0.2369, 0.1291, 0.5621], ["O", "2i", 0.2817, 0.3568, 0.7922], ["O", "2i", 0.2914, 0.9786, 0.3876], ["O", "2i", 0.3407, 0.4641, 0.588], ["O", "2i", 0.3389, 0.3459, 0.3782], ["O", "2i", 0.4647, 0.1063, 0.7718], ["O", "2i", 0.4726, 0.7798, 0.7597]], "relaxed_in": "r²SCAN+rVV10", "starting_structure": "a measured one from the Crystallography Open Database"}, "ground_state": {"method": "r²SCAN+rVV10", "program": "our DFT code", "energy_above_hull_meV_per_atom": 158, "magnetic_order": "antiferromagnetic"}, "notes_on_the_results": {"notes": ["What a shell has below the lowest energy that is counted, as in the 2s bands of N, O and F, is left out, so its count can be short. That limit may run through a band here, so the marks and centres of N 2p, H 1s and P 3p may depend on it.", "The remaining notes are on the crystal's structure and ground state.", "Its volume ends 5% smaller than in the measured structure from which it began. The calculation leaves out thermal and zero-point expansion."]}, "run_times": {"this_property": ["Our DFT code, r²SCAN+rVV10 single point with density of states (74 atoms, 36 k-points, 315-point k-mesh for the density of states, spin-polarised): 18 min on 16 vCPUs (AMD EPYC)."]}}